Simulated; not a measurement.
{"formula": "Ba3Al4O9", "space_group": "P-1", "property": "Seebeck coefficient against doping and temperature", "of": {"carriers": "holes"}, "method": {"name": "Boltzmann equation at a constant relaxation time, on HSE06's bands with spin–orbit coupling, as our own script fitted them to its levels and r²SCAN's", "program": "The DFT code and BoltzTraP2 26.3.1", "known_error": "In our only tests with gaps over 1 eV in r²SCAN, on three oxides and TiCoSb, whose gaps reach 2.2 eV, it fell short of all 14 measured coefficients, typically by a third. Our checks add no k-points between the lines that a note describes, so a value can occasionally be off by several times what they show, above all where many bands cross near an edge, as in a supercell."}, "notes": ["Each mass is that of one parabolic band with as many holes and the same conductivity or Seebeck coefficient.", "The values without an axis are for grains of all orientations side by side. In so low a symmetry the axes are the conductivity's principal ones, which are found anew at each doping and temperature.", "While one sign of carrier conducts, the coefficient depends on how the relaxation time changes with energy, and not on its length. The second set of values has scattering in proportion to the density of states, which in doped crystals missed measurements by more, nearly always falling short, and sometimes had the wrong sign.", "Doping only moves the Fermi level in the static crystal's bands, which is crude at 10²¹ per cm³. Phonon drag and polarons are left out, and whether the crystal can be so doped or so heated isn't calculated.", "The remaining notes are on the crystal's structure and ground state.", "The gap in r²SCAN is typically 20 to 30% too narrow, by our tests."], "caution": "Some of these results are doubtful; see the notes after them.", "structure": {"cell": {"a": 6.934, "b": 8.154, "c": 9.764, "alpha": 85.05, "beta": 73.61, "gamma": 73.7}, "sites": [["Ba", "2i", 0.0485, 0.0545, 0.1945], ["Ba", "2i", 0.1764, 0.5607, 0.1523], ["Ba", "2i", 0.3032, 0.2176, 0.4627], ["Al", "2i", 0.2607, 0.7221, 0.433], ["Al", "2i", 0.3338, 0.5581, 0.7323], ["Al", "2i", 0.414, 0.1848, 0.8057], ["Al", "2i", 0.4339, 0.8225, 0.9112], ["O", "2i", 0.0386, 0.7902, 0.371], ["O", "2i", 0.2044, 0.6995, 0.6196], ["O", "2i", 0.2317, 0.382, 0.7913], ["O", "2i", 0.2809, 0.0292, 0.8796], ["O", "2i", 0.2953, 0.6813, 0.8825], ["O", "2i", 0.3101, 0.2308, 0.1939], ["O", "2i", 0.3985, 0.5183, 0.3546], ["O", "2i", 0.4162, 0.7982, 0.0947], ["O", "2i", 0.4236, 0.8656, 0.3731]], "relaxed_in": "r²SCAN", "starting_structure": "a guess, made by putting other elements into another crystal's structure, and relaxing or resizing it with learned potentials"}, "values": {"net_doping_per_cm3": [1e+18, 1e+19, 1e+20, 1e+21], "seebeck_coefficient_microvolt_per_K": {"300 K": [708, 509, 311, 111], "600 K": [771, 573, 375, 180], "900 K": [818, 619, 421, 226]}, "seebeck_coefficient_with_scattering_by_density_of_states_microvolt_per_K": {"300 K": [700, 501, 304, 106], "600 K": [752, 553, 355, 155], "900 K": [791, 592, 394, 197]}, "seebeck_coefficient_by_axis_microvolt_per_K": {"best conducting": {"300 K": [714, 515, 316, 109], "600 K": [756, 558, 359, 158], "900 K": [795, 597, 398, 201]}, "second": {"300 K": [685, 487, 288, 96], "600 K": [790, 591, 394, 212], "900 K": [844, 646, 448, 256]}, "third": {"300 K": [704, 506, 311, 172], "600 K": [849, 651, 454, 265], "900 K": [885, 686, 488, 289]}}, "conductivity_over_relaxation_time_1e18_per_ohm_m_s": {"300 K": [0.0026, 0.026, 0.26, 2.1], "600 K": [0.0017, 0.017, 0.17, 1.4], "900 K": [0.0012, 0.012, 0.12, 1.1]}, "conductivity_over_relaxation_time_by_axis_1e18_per_ohm_m_s": {"best conducting": {"300 K": [0.0059, 0.059, 0.58, 4.9], "600 K": [0.0036, 0.036, 0.36, 3.0], "900 K": [0.0024, 0.024, 0.24, 2.1]}, "second": {"300 K": [0.0015, 0.015, 0.14, 0.96], "600 K": [0.00092, 0.0092, 0.09, 0.8], "900 K": [0.00075, 0.0075, 0.075, 0.71]}, "third": {"300 K": [0.00053, 0.0053, 0.051, 0.36], "600 K": [0.00049, 0.0049, 0.049, 0.5], "900 K": [0.00051, 0.0051, 0.051, 0.52]}}, "fermi_level_below_the_valence_band_top_eV": {"300 K": [-0.17, -0.11, -0.05, 0.03], "600 K": [-0.38, -0.26, -0.14, -0.01], "900 K": [-0.61, -0.44, -0.26, -0.07]}, "conductivity_mass_in_electron_masses": {"300 K": [11, 11, 11, 13], "600 K": [17, 17, 17, 19], "900 K": [23, 23, 23, 25]}, "seebeck_mass_in_electron_masses": {"300 K": [5.3, 5.2, 5.1, 4.1], "600 K": [4.3, 4.3, 4.3, 4.0], "900 K": [4.1, 4.1, 4.1, 4.0]}, "highest_power_factor_over_relaxation_time_1e10_W_per_m_K2_s": {"300 K": 3.5, "600 K": 4.7, "900 K": 5.7}, "doping_at_that_power_factor_per_cm3": {"300 K": 4e+20, "600 K": 9e+20, "900 K": 1e+21}, "seebeck_coefficient_at_that_power_factor_microvolt_per_K": {"300 K": 194, "600 K": 187, "900 K": 226}, "gap_of_these_bands_eV": 5.41}, "ground_state": {"method": "r²SCAN", "program": "dft", "energy_above_hull_meV_per_atom": 0, "magnetic_order": "none"}, "notes_on_the_results": {"notes": ["The holes are so heavy that they may hop rather than move in bands, which the calculation assumes.", "The bands are r²SCAN's, corrected by a fit to HSE06's own levels at 37 k-points. Near the edges the fit misses a point that is left out of it by about 2 meV, on average.", "The bands have a gap of 5.41 eV, against a gap of 4.42 eV in r²SCAN with spin–orbit coupling.", "Within 0.3 eV of their top, the valence bands have maxima at the zone-boundary point k = (0.5, 0.5, 0) (one valley), at the zone-boundary point k = (0.5, 0, 0) (one valley, 0.12 eV lower), at a point near k = (0.33, 0.1, 0.19) (2 valleys, 0.16 eV lower), at the zone-boundary point k = (0.5, 0.5, 0.5) (one valley, 0.23 eV lower) and further off at other points. Here k is in the reciprocal axes of the conventional cell. Valleys with a barrier of under 15 meV between them count as one. Where two bands cross, the interpolation can make the crossing look like a valley.", "The sums count the calculated bands' states within 1.2 eV of the band edges, with BoltzTraP2's limit on the Fermi function's argument (fd._FD_XMAX) set to 60. For the second set, our script finds the mean squared velocity at each energy in bins of 0.005 meV, on up to eight randomly shifted k-meshes.", "BoltzTraP2 interpolated the bands from 506 k-points that symmetry leaves distinct, and misses further points near the edges by about 2 meV. The crystal's lattice planes lie up to 9.4 Å apart, so each k-point near a band edge was put on a line of 12 across the zone, at right angles to those planes. As a check, the sums were repeated with lines of half as many, and with a Fourier series that is smoother from one line to the next, each time with other random shifts. That changes the given tables of Seebeck coefficients and conductivities by 4% or less, with a coefficient's size taken as at least 86 μV/K and at most 500.", "The highest power factor is sought among the dopings of 10¹⁷ to 10²¹ per cm³ that give the coefficient the carriers' own sign, and leave the Fermi level within 0.5 eV of the gap. At 900 K it is still rising at one of those limits."]}, "run_times": {"this_property": ["r²SCAN+SOC single point with band energies, 7 runs (32 atoms, 24 k-points): from 22 s (bands at 4 k-points) to 68 s (bands at 46 k-points) on 16 vCPUs (AMD EPYC), summing to 4.9 min.", "Gaussian-process model of a hybrid's correction to the bands, 3 runs: 1 to 2 s each on 4 vCPUs, summing to 4 s.", "HSE06+SOC single point with band energies, 5 runs (32 atoms, 12 k-points, bands at 6 k-points, light settings): 85 s to 1.7 min each on 32 vCPUs (AMD EPYC), summing to 7.7 min.", "r²SCAN+SOC single point with band energies, 5 runs (32 atoms, 24 k-points): from 3.4 min (bands at 79 k-points) to 7.8 min (bands at 78 k-points) on 16 vCPUs (Intel Xeon), summing to 23 min.", "BoltzTraP2, band interpolation and Boltzmann transport, 3 runs (32 atoms, 23 bands): from 29 s to 33 s (both of those: 506 irreducible k-points) on 4 vCPUs (AMD EPYC), summing to 93 s.", "BoltzTraP2, band interpolation and search for valleys (32 atoms, 23 bands, 121 irreducible k-points): 5 s on 4 vCPUs (AMD EPYC).", "Together these used 12 vCPU-hours."]}}